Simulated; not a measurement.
{"material": "amorphous SiO₂/largely crystalline HfO₂ with an oxide layer of 75% Ga and 25% Te", "family": "dipole layers between amorphous silica and largely crystalline hafnia", "design": {"dopant": "Te", "codopant": "Ga", "share": 75}, "added_cations_1e14_per_cm2": {"Ga": 5.44, "Te": 1.81}, "method": "Learned potentials made this structure. NEP89 quenched the two films, and PET-MAD relaxed them, and then, with every mass set to 25 u, melted the middle of the stack at 5000 K, held it at 3200 K for 4.5 ps, cooled it to 1400 K in 9 ps and then to 100 K, and relaxed it. r²SCAN at 500 eV (PAW, Γ point, dipole correction) then relaxed it for up to 12 steps, towards 0.12 eV/Å. Atoms tagged 0 stayed where the potentials put them, and those tagged 2 moved as one body. The undoped stacks' and crystalline oxides' values were calculated beforehand in the DFT code, with the same PAW files. A threshold shift is the vacuum step of a blank, which is the same stack with a layer of HfO₂, less this stack's.", "check_against_measurements": "This method missed its check: for six elements, differences between mean shifts were 0.32 V off, where 0.25 was allowed and predicting no change gives 0.44. That supports a large change's direction, and not its size. The other quantities are unchecked. No measured shift was compared for Ga. No measured shift was compared for Te.", "limits": "There is no silicon channel, gate metal or fixed charge, and the layer was put at the interface by hand. The potentials have no explicit long-range electrostatics. PET-MAD's energies favour large dipoles more than r²SCAN's do, so it probably exaggerates differences between layers. The slab's free faces can set its gap. The melt's height is fixed by an assumed volume for each oxide, which the added thickness mostly repeats.", "note": "This is one small glass. Its step scatters from glass to glass by 0.6 to 1.2 V, depending on the layer, so only the mean of many is a prediction. A state's shares are as the DFT code divides it among the atoms, and another division would give other shares.", "zero_of_the_shifts": "The blank only adds HfO₂ to HfO₂, which should shift nothing, yet its vacuum step lies 0.26 ± 0.05 V from that of the stack with no layer, for an unknown cause. So the zero of these shifts is unsure by about that much, and those from the blank were mostly more negative than the measured ones. This layer's mean shift is negative from the blank and positive from the stack with no layer, so the calculation doesn't show which way it moves a threshold.", "threshold_shift_of_all_cells_V": {"mean": -0.071, "standard_error": 0.067, "cells": 128, "mean_from_the_stack_with_no_layer": 0.193}, "r2SCAN": {"vacuum_step_hafnia_less_silica_eV": -0.92, "slab_gap_eV": 3.488, "highest_filled_state_shares": {"O": 0.78, "Si": 0.03, "Hf": 0.01, "Ga": 0.01, "Te": 0.18}, "lowest_empty_state_shares": {"O": 0.43, "Si": 0.0, "Hf": 0.08, "Ga": 0.01, "Te": 0.48}, "threshold_shift_V": -0.031, "largest_force_left_eV_per_angstrom": 0.441, "dopants": {"Ga": {"effective_coordination_number": 4.08, "oxygen_bond_angstrom": 1.87, "share_of_its_oxygens_on_Si": 0.3, "share_of_its_oxygens_on_Hf": 0.55}, "Te": {"effective_coordination_number": 3.28, "oxygen_bond_angstrom": 1.921, "share_of_its_oxygens_on_Si": 0.25, "share_of_its_oxygens_on_Hf": 0.5}}, "Si_O_Si_bridges": 44, "oxygens_on_one_Si": 7, "O_O_bonds": 0}, "structure_from_the_learned_potentials": {"cell_angstrom": [10.5, 10.5, 29.0], "elements": "O O O O Si O O Si O O O Si O O Si O O Si O O O O O O O O O O Si O Si O Si O O Si O Si O O O O Si O Si O O Si O O Si Si Si O O Si O O O O O Si Si O Si Si O Si Si Si O O O O O O O O O O Hf Hf Hf Hf Hf O Hf O O Hf Hf O O O O O O O O Hf O O O Hf Hf O Hf O O Hf Hf O Hf O O Hf O O O O O O Hf O O Hf Hf Hf O O Hf Hf Hf O Hf O O O O O O O O O O O Ga O O Te O O Ga O Te Ga Ga Ga O O Ga O O O O", "tags": "010000101011000010001100101101100111011101101010101010001111111000110110212121212221211122121222221122121221111222212111122112112111222211111221111111111111111111111", "positions_angstrom": [[1.927, 1.31, 7.693], [10.443, 5.203, 14.26], [3.949, 4.829, 5.922], [0.362, 1.265, 5.572], [1.901, 1.433, 6.06], [4.692, 8.739, 5.438], [6.3, 7.012, 11.87], [2.369, 4.428, 6.052], [1.668, 1.187, 12.46], [0.579, 6.617, 7.496], [0.375, 6.649, 11.971], [5.881, 5.455, 11.788], [9.398, 4.539, 7.273], [5.057, 4.369, 8.123], [8.849, 8.543, 6.118], [2.846, 0.21, 5.546], [1.06, 9.12, 11.952], [0.757, 1.27, 8.81], [10.086, 7.746, 5.397], [2.122, 8.178, 5.917], [9.694, 0.518, 11.826], [8.522, 6.22, 12.665], [7.41, 8.107, 5.485], [7.438, 3.297, 8.498], [5.416, 2.485, 10.023], [5.612, 6.641, 6.732], [4.77, 7.961, 9.685], [2.384, 7.287, 10.435], [5.364, 5.053, 6.692], [10.077, 4.132, 11.878], [3.024, 4.853, 12.314], [6.166, 9.104, 7.556], [8.04, 3.655, 7.021], [2.078, 4.315, 11.132], [0.107, 5.134, 9.587], [9.05, 8.33, 9.272], [9.86, 1.13, 8.005], [0.79, 0.191, 11.578], [3.548, 3.583, 13.13], [0.586, 2.628, 9.734], [2.357, 2.89, 5.499], [8.535, 9.793, 9.747], [7.862, 7.386, 11.73], [6.804, 4.389, 6.211], [0.581, 3.971, 10.615], [1.598, 4.3, 7.508], [4.57, 0.932, 11.982], [5.981, 8.136, 6.248], [7.09, 0.793, 11.319], [1.528, 5.65, 5.297], [5.569, 1.039, 10.759], [9.491, 1.085, 6.418], [6.069, 3.731, 9.258], [8.904, 10.156, 5.966], [3.611, 9.394, 7.744], [0.962, 7.053, 5.979], [4.224, 5.763, 11.46], [0.081, 8.136, 9.716], [8.23, 7.23, 10.149], [1.092, 0.198, 9.958], [6.426, 4.805, 10.423], [8.347, 10.292, 11.286], [3.886, 7.524, 10.983], [8.875, 8.168, 7.692], [4.966, 9.235, 8.635], [0.256, 5.11, 8.011], [3.888, 8.327, 12.331], [9.995, 5.526, 12.755], [3.306, 9.262, 6.144], [0.963, 7.791, 11.01], [5.254, 10.493, 9.568], [8.444, 2.309, 6.198], [2.547, 6.525, 23.641], [2.7, 7.912, 19.402], [2.542, 1.276, 23.643], [5.058, 7.533, 17.795], [6.044, 8.965, 23.699], [9.524, 0.179, 20.073], [4.292, 1.315, 21.689], [5.552, 4.128, 16.085], [9.545, 5.154, 22.169], [4.295, 2.568, 23.273], [0.796, 7.817, 23.271], [9.489, 9.316, 18.554], [7.793, 7.818, 23.271], [7.05, 6.465, 15.562], [0.814, 6.813, 19.569], [9.815, 5.325, 20.098], [7.794, 1.318, 21.688], [0.795, 2.567, 23.272], [0.75, 1.578, 19.546], [2.545, 8.966, 23.703], [4.44, 7.357, 14.796], [0.796, 4.039, 21.883], [0.791, 1.317, 21.687], [2.545, 3.717, 23.701], [9.543, 6.522, 23.641], [7.792, 6.568, 21.686], [4.222, 5.027, 18.179], [4.389, 6.65, 19.534], [6.043, 6.524, 23.641], [9.545, 3.713, 23.694], [2.459, 5.427, 19.978], [2.547, 10.404, 22.174], [2.27, 9.437, 18.125], [6.044, 1.275, 23.643], [6.044, 5.154, 22.17], [0.642, 0.205, 18.056], [9.41, 2.695, 19.785], [6.129, 4.323, 18.19], [4.217, 1.45, 19.504], [7.794, 9.291, 21.883], [6.045, 10.404, 22.173], [9.545, 8.962, 23.694], [6.045, 3.716, 23.698], [7.737, 1.532, 19.578], [4.292, 6.565, 21.684], [5.929, 9.429, 16.307], [0.728, 5.476, 17.992], [2.465, 0.178, 19.92], [0.62, 8.222, 18.02], [4.294, 4.039, 21.884], [4.294, 7.816, 23.271], [7.837, 5.428, 18.413], [6.073, 0.197, 20.038], [7.795, 2.568, 23.272], [6.211, 9.223, 18.462], [9.576, 4.264, 18.478], [4.295, 9.289, 21.884], [6.1, 7.899, 20.004], [2.346, 4.185, 18.237], [4.558, 0.433, 16.245], [9.546, 10.404, 22.171], [0.798, 9.29, 21.885], [2.545, 5.154, 22.171], [7.794, 4.04, 21.882], [3.966, 2.18, 17.386], [5.914, 5.296, 20.031], [5.971, 2.647, 19.326], [2.596, 2.699, 19.652], [0.653, 2.962, 18.014], [9.545, 1.272, 23.644], [0.794, 6.565, 21.687], [3.719, 1.621, 14.783], [2.522, 5.918, 13.402], [7.89, 8.16, 18.098], [3.319, 1.756, 12.949], [6.296, 1.51, 15.73], [2.984, 9.617, 16.172], [8.061, 2.002, 15.888], [9.517, 7.867, 19.966], [6.066, 4.635, 13.117], [1.574, 5.5, 14.99], [4.335, 10.317, 18.237], [2.875, 8.225, 14.318], [7.776, 6.929, 19.717], [5.745, 7.572, 16.046], [3.968, 3.262, 15.683], [2.457, 4.265, 16.062], [7.852, 0.206, 18.087], [6.719, 4.888, 14.796], [7.935, 2.952, 17.618], [8.129, 8.921, 12.175], [1.781, 7.226, 15.546], [8.084, 3.579, 14.908]]}, "structure_after_r2SCAN": {"cell_angstrom": [10.5, 10.5, 29.0], "elements": "O O O O Si O O Si O O O Si O O Si O O Si O O O O O O O O O O Si O Si O Si O O Si O Si O O O O Si O Si O O Si O O Si Si Si O O Si O O O O O Si Si O Si Si O Si Si Si O O O O O O O O O O Hf Hf Hf Hf Hf O Hf O O Hf Hf O O O O O O O O Hf O O O Hf Hf O Hf O O Hf Hf O Hf O O Hf O O O O O O Hf O O Hf Hf Hf O O Hf Hf Hf O Hf O O O O O O O O O O O Ga O O Te O O Ga O Te Ga Ga Ga O O Ga O O O O", "tags": "010000101011000010001100101101100111011101101010101010001111111000110110212121212221211122121222221122121221111222212111122112112111222211111221111111111111111111111", "positions_angstrom": [[1.927, 1.31, 7.693], [10.358, 5.366, 14.354], [3.949, 4.829, 5.922], [0.362, 1.265, 5.572], [1.901, 1.433, 6.06], [4.692, 8.739, 5.438], [6.289, 6.992, 11.909], [2.369, 4.428, 6.052], [1.537, 1.273, 12.353], [0.579, 6.617, 7.496], [0.436, 6.681, 12.006], [5.858, 5.452, 11.719], [9.398, 4.539, 7.273], [5.057, 4.369, 8.123], [8.849, 8.543, 6.118], [2.846, 0.21, 5.546], [1.027, 9.155, 11.94], [0.757, 1.27, 8.81], [10.086, 7.746, 5.397], [2.122, 8.178, 5.917], [9.633, 0.505, 11.748], [8.56, 6.205, 12.592], [7.41, 8.107, 5.485], [7.438, 3.297, 8.498], [5.435, 2.541, 10.061], [5.612, 6.641, 6.732], [4.785, 7.961, 9.669], [2.373, 7.337, 10.411], [5.364, 5.053, 6.692], [10.201, 4.159, 11.954], [3.014, 4.804, 12.317], [6.166, 9.104, 7.556], [8.04, 3.655, 7.021], [2.148, 4.262, 11.075], [0.116, 5.115, 9.596], [9.0, 8.32, 9.269], [9.86, 1.13, 8.005], [0.721, 0.19, 11.515], [3.631, 3.482, 13.033], [0.577, 2.607, 9.757], [2.357, 2.89, 5.499], [8.462, 9.785, 9.705], [7.843, 7.366, 11.718], [6.804, 4.389, 6.211], [0.613, 3.96, 10.626], [1.598, 4.3, 7.508], [4.482, 0.832, 11.819], [5.981, 8.136, 6.248], [7.046, 0.796, 11.312], [1.528, 5.65, 5.297], [5.557, 1.052, 10.693], [9.491, 1.085, 6.418], [6.075, 3.756, 9.241], [8.904, 10.156, 5.966], [3.611, 9.394, 7.744], [0.962, 7.053, 5.979], [4.184, 5.793, 11.512], [0.02, 8.122, 9.743], [8.157, 7.23, 10.123], [1.075, 0.157, 9.914], [6.39, 4.93, 10.3], [8.283, 10.277, 11.239], [3.872, 7.578, 10.96], [8.875, 8.168, 7.692], [4.966, 9.235, 8.635], [0.256, 5.11, 8.011], [3.898, 8.476, 12.233], [10.046, 5.572, 12.795], [3.306, 9.262, 6.144], [0.951, 7.82, 11.01], [5.295, 10.54, 9.474], [8.444, 2.309, 6.198], [2.511, 5.911, 23.163], [2.638, 7.321, 18.968], [2.507, 0.662, 23.166], [4.882, 7.174, 17.308], [6.009, 8.351, 23.221], [9.523, -0.432, 19.59], [4.256, 0.702, 21.211], [5.6, 3.811, 15.664], [9.51, 4.54, 21.691], [4.259, 1.955, 22.796], [0.76, 7.204, 22.793], [9.437, 8.731, 18.072], [7.758, 7.204, 22.793], [7.131, 6.229, 15.196], [0.764, 6.217, 19.094], [9.843, 4.697, 19.589], [7.758, 0.704, 21.211], [0.759, 1.954, 22.794], [0.75, 0.938, 19.054], [2.51, 8.352, 23.225], [4.458, 7.01, 14.339], [0.761, 3.425, 21.405], [0.755, 0.703, 21.209], [2.51, 3.103, 23.223], [9.508, 5.908, 23.163], [7.756, 5.954, 21.208], [4.205, 4.562, 17.744], [4.364, 6.136, 19.06], [6.007, 5.911, 23.163], [9.509, 3.1, 23.216], [2.38, 4.818, 19.5], [2.512, 9.79, 21.696], [2.276, 8.772, 17.587], [6.009, 0.662, 23.166], [6.009, 4.54, 21.692], [0.681, -0.408, 17.531], [9.402, 2.096, 19.284], [6.038, 3.69, 17.802], [4.209, 0.892, 19.08], [7.759, 8.677, 21.405], [6.009, 9.791, 21.696], [9.51, 8.348, 23.217], [6.01, 3.102, 23.22], [7.737, 0.951, 19.134], [4.257, 5.952, 21.206], [5.924, 9.097, 15.884], [0.704, 4.928, 17.386], [2.432, -0.457, 19.439], [0.553, 7.639, 17.619], [4.259, 3.425, 21.406], [4.259, 7.202, 22.793], [7.786, 4.808, 17.977], [6.036, -0.402, 19.574], [7.76, 1.955, 22.794], [6.157, 8.723, 18.001], [9.555, 3.662, 17.985], [4.259, 8.675, 21.407], [6.057, 7.311, 19.513], [2.397, 3.558, 17.838], [4.615, 0.196, 15.85], [9.511, 9.79, 21.694], [0.763, 8.676, 21.407], [2.51, 4.54, 21.693], [7.759, 3.427, 21.404], [4.159, 1.869, 17.136], [5.864, 4.724, 19.577], [6.015, 2.071, 19.017], [2.554, 2.079, 19.255], [0.674, 2.387, 17.571], [9.509, 0.658, 23.166], [0.758, 5.951, 21.209], [3.653, 1.42, 14.543], [2.377, 5.687, 13.473], [7.806, 7.606, 17.626], [3.237, 1.626, 12.771], [6.3, 1.192, 15.146], [3.069, 9.31, 15.579], [8.075, 1.58, 15.384], [9.438, 7.244, 19.482], [6.121, 4.443, 12.89], [1.436, 5.35, 15.268], [4.272, 9.864, 17.735], [2.827, 7.868, 14.179], [7.713, 6.346, 19.216], [5.732, 7.247, 15.599], [4.003, 3.204, 15.03], [2.45, 3.873, 15.744], [7.832, -0.339, 17.617], [6.884, 4.608, 14.536], [7.892, 2.372, 17.149], [8.088, 8.915, 12.145], [2.137, 6.981, 15.778], [8.21, 3.271, 14.612]]}, "run_times": ["melt and quench of 2 cells with the learned potential PET-MAD, 64 runs (165 atoms): 2,039 to 6,008 s each on 4 vCPUs (AMD EPYC, Intel Xeon).", "r²SCAN relaxation, 128 runs (165 atoms): 120 to 684 s each on 16 vCPUs (AMD EPYC, Intel Xeon).", "HSE06 single point, 4 runs (165 atoms): 611 to 783 s each on 16 vCPUs (AMD EPYC)."]}